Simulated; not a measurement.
{"formula": "RhZn2In", "space_group": "I4/mmm", "property": "optical response and colour of a metal", "method": {"name": "r²SCAN", "program": "dft", "known_error": "In our tests on 21 metals, its reflectance near 633 nm missed the measured one by 4 percentage points in the median, but by 19 to 28 in copper, TiN and AuAl₂, and in an earlier test by 38 in VN."}, "notes": ["The spectrum is that of independent particles, without local fields or spin–orbit coupling. The free electrons' damping isn't calculated, but taken as 0.1 eV. The transitions between bands are smeared by 0.1 eV, and their lifetimes, which would smooth peaks and dips, are left out.", "A reflectance is a flat surface's at normal incidence, and the colour is that of its mirror reflection in daylight. They and ε are means over polarisations. The film is free-standing and has that mean ε, and the sunlight is AM1.5G. The sphere is far smaller than the wavelength, and a value for a range is a mean over photon energy. The dip is the lowest clear local minimum from 390 to 750 nm, and its place is only rough.", "The lowest plasmon is taken as the first energy at which ε₁ rises through zero with an ε₂ under 2, or under 5 if that zero is sharp. The strongest peak of energy loss can lie far higher. Over 8 eV ε₁ often grazes zero, so the plasmon can be many eV wide, and another zero could have counted. Its energy hasn't been tested against measurement."], "structure": {"cell": {"a": 3.829, "c": 8.397}, "sites": [["Rh", "2a", 0, 0, 0], ["Zn", "4d", 0, 0.5, 0.25], ["In", "2b", 0, 0, 0.5]], "relaxed_in": "r²SCAN", "starting_structure": "a calculated one from the Alexandria database"}, "values": {"unscreened_plasma_energy_of_free_electrons_eV": 5.36, "least_unscreened_plasma_energy_over_polarisations_eV": 4.07, "polarisation_of_plasmon_and_onset": "across c", "lowest_plasmon_eV": 14.03, "interband_onset_eV": null, "reflectance_percent": {"450 nm": 50, "550 nm": 49, "633 nm": 47, "650 nm": 47}, "permittivity_at_633_nm": {"ε1": 5.5, "ε2": 17}, "dip_in_reflectance": {"wavelength_nm": 620, "reflectance_percent": 47}, "interband_ε2": {"0.5 eV": 13, "0.75 eV": 26, "1 eV": 20, "1.25 eV": 19, "1.5 eV": 18, "2 eV": 16, "3 eV": 17, "5 eV": 13}, "colour_CIELAB": {"L*": 75, "a*": -1, "b*": -2, "C*": 2}, "sunlight_absorbed_by_an_opaque_piece_percent": 45, "daylight_through_a_10_nm_film_percent": 24, "width_of_hyperbolic_range_eV": 0.0, "absorption_of_a_small_sphere_in_water_um2_per_um3": {"400 to 700 nm": 13, "700 to 1350 nm": 6.3}, "mean_interband_ε2_from_800_to_2500_nm": 20}, "ground_state": {"method": "r²SCAN", "program": "dft", "energy_above_hull_meV_per_atom": 100, "magnetic_order": "none"}, "notes_on_the_results": {"notes": ["The free electrons' plasma energy is 5.36 eV (5.9 across c and 4.1 along c). The plasmon is given for light polarised across c, where the crystal conducts best. That polarisation's ε₁ first rises through zero at 1.76 eV, but with an ε₂ of 15 that is too damped to count as a plasmon. The lowest zero that is sharp, or has little loss, is the plasmon at 14.03 eV.", "Up to 8 eV, the mean ε₂ of the transitions between bands has local peaks of 27 at 0.8 eV and 19 at 2.3 eV. For light polarised across c, the ε₂ of the transitions between bands is already over 1 at 0.3 eV, the lowest energy that is looked at, so no onset is given. A clear window, in which it stays under 1 just above the plasmon, is looked for only where the plasmon lies under 5 eV.", "At 633 nm, depending on the polarisation, it reflects 45% across c and 49% along c, a contrast of 4 points.", "The absorption of a small sphere of it in water has no strong, clear peak between 0.5 and 5 eV, but rises to 43 μm² per μm³ by 5 eV. The sphere's plasmon needs ε₁ near −3.5 and a small ε₂.", "From 0.68 eV to 1.76 eV, ε₁ is negative for one polarisation and positive for another, and that is the widest of several such stretches. But to count as hyperbolic it has to be larger in size than ε₂ in both, and no such range is 0.05 eV wide. Within that stretch it comes nearest at 1.13 eV, where ε is −13 + 22i across c and 11 + 19i along c."]}, "run_times": {"this_property": ["r²SCAN single point with independent-particle optics (4 atoms, 972 k-points, 486-point k-mesh for the optics, 53 bands, k·p interpolation between the k-points): 61 s on 4 vCPUs (Intel Xeon)."]}}